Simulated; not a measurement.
{"formula": "Ag4SiS4", "space_group": "C2", "property": "electric field gradients and quadrupole couplings", "method": {"name": "r²SCAN", "program": "dft", "known_error": "In our tests on 74 crystals, 83 quadrupole couplings of various elements lay typically 10% from the measured ones, and within 25% four times in five, though small ones can be far off."}, "notes": ["The gradients are for atoms at rest. Vzz is the tensor's principal value of largest size. A coupling is the size of eQVzz/h, for the isotope's tabulated quadrupole moment Q (Stone, IAEA, INDC(NDS)-0833, 2021). A site's number counts its element's sites in the structure's order.", "The remaining notes are on the crystal's structure and ground state.", "r²SCAN puts Cu's and Ag's filled d levels too high, so such a compound's gap is typically 0.6 to 1.1 eV too narrow, and can close."], "caution": "Some of these results are doubtful; see the notes after them.", "structure": {"cell": {"a": 11.273, "b": 6.358, "c": 6.04, "beta": 121.05}, "sites": [["Ag", "2a", 0, 0, 0], ["Ag", "2b", 0, 0.4068, 0.5], ["Ag", "4c", 0.1456, 0.0233, 0.6143], ["Si", "2a", 0, 0.5085, 0], ["S", "4c", 0.1264, 0.6902, 0.3415], ["S", "4c", 0.1464, 0.3121, 0.9682]], "relaxed_in": "r²SCAN", "starting_structure": "a calculated one from the Alexandria database"}, "values": {"sites": {"Ag1": {"Vzz_1e21_V_per_m2": -4.13, "asymmetry": 0.97}, "Ag2": {"Vzz_1e21_V_per_m2": -6.86, "asymmetry": 0.36}, "Ag3": {"Vzz_1e21_V_per_m2": 2.59, "asymmetry": 0.53}, "Si": {"Vzz_1e21_V_per_m2": -1.01, "asymmetry": 0.29}, "S1": {"Vzz_1e21_V_per_m2": 8.4, "asymmetry": 0.73, "Vzz_axis": "towards a neighbouring Si", "isotope": "33S", "quadrupole_coupling_size_MHz": 14.1, "highest_NQR_line_MHz": 7.65}, "S2": {"Vzz_1e21_V_per_m2": -8.13, "asymmetry": 0.76, "Vzz_axis": "at 88° to its shortest bond (to Si)", "isotope": "33S", "quadrupole_coupling_size_MHz": 13.6, "highest_NQR_line_MHz": 7.45}}}, "ground_state": {"method": "r²SCAN", "program": "dft", "energy_above_hull_meV_per_atom": 87, "magnetic_order": "none"}, "notes_on_the_results": {"notes": ["By Löwdin's projections, S1's p orbital along the axis of Vzz holds 1.40 electrons, and the two across it 1.72 each on average; S2's p orbital along the axis of Vzz holds 1.75 electrons, and the two across it 1.52 each on average. These counts move charge from anions to cations, so they compare only between sites with like neighbours, and to about 0.03 electron. In our tests such counts followed large changes of a gradient, but not always those of about 10%.", "Where the asymmetry is near 1, Vzz's sign and axis say little."]}, "run_times": {"this_property": ["r²SCAN single point with electric field gradients (9 atoms, 192 k-points): 19 s on 4 vCPUs (AMD EPYC).", "r²SCAN single point (9 atoms, 192 k-points): 26 s on 4 vCPUs (AMD EPYC).", "Together these used 3.0 vCPU-minutes."]}}